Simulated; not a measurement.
{"formula": "Ga3Al2P3S3", "space_group": "Pmm2", "property": "surface energy and band edges", "of": {"face": "(0 1 0)", "terminations": ["S, with Al at 0.09 Å beneath it as cut", "GaP, with GaP at 1.94 Å and GaP at 3.88 Å beneath it as cut"]}, "method": {"name": "r²SCAN on a slab, with HSE06 for the band edges that are marked so", "program": "our DFT code", "known_error": "In our tests on ten faces, ionisation energies were on average 0.4 eV off in HSE06 and 0.8 in r²SCAN, and up to 1.1 and 1.7 too low (MgO), and seven faces' affinities 0.3 and 0.4 eV off on average, and up to 0.9 and 1.2; the surface energy is untested."}, "notes": ["The band edges are the crystal's own, and leave out the face's states in the gap, which either side may hold.", "The cut breaks 4.9 Al–P (2.39 Å) and 4.9 Ga–S (2.32 Å) bonds per nm², for the two new faces together.", "The slab's two sides differ, so its energy and stress are their means, and any pair of numbers is in the order of the terminations.", "The slab is bare and stoichiometric. A learned potential (PET-OMat) chose its cut and starting positions, from which r²SCAN relaxed it, with its middle held. A reconstruction may have been missed.", "The remaining notes are on the crystal's structure and ground state.", "The gap in r²SCAN is typically 20 to 30% too narrow, by our tests."], "values": {"mean_surface_energy_J_per_m2": 0.78, "ionisation_energy_eV": [6.69, 5.54], "electron_affinity_eV": [4.49, 3.34], "ionisation_energy_hse06_eV": [7.07, 5.83], "electron_affinity_hse06_eV": [4.4, 3.17], "filled_surface_states_above_valence_top_eV": 0.12, "empty_surface_states_below_conduction_bottom_eV": 0.82, "mean_tensile_surface_stress_averaged_over_directions_N_per_m": 0.7, "outer_atoms_move_out_from_slab_middle_A": [{"S": 0.58}, {"Ga": -0.37, "P": 0.17}]}, "structure": {"cell": {"a": 3.784, "b": 11.364, "c": 5.423}, "sites": [["Ga", "1a", 0, 0, 0], ["Ga", "2h", 0.5, 0.1678, 0.492], ["Al", "2g", 0, 0.344, 0.9824], ["P", "1c", 0.5, 0, 0.7445], ["P", "2g", 0, 0.1737, 0.2393], ["S", "1b", 0, 0.5, 0.2175], ["S", "2h", 0.5, 0.3362, 0.7348]], "relaxed_in": "r²SCAN", "starting_structure": "a calculated one, made by putting other elements into a structure from the Materials Project or the Crystallography Open Database and relaxing it with the learned potential PET-OMat", "slab": {"atoms": 22, "thickness_A": 22.7, "surface_cell": {"a": 3.78, "b": 5.42, "gamma": 90.0}}}, "ground_state": {"method": "r²SCAN", "program": "our DFT code", "energy_above_hull_meV_per_atom": 37, "magnetic_order": "none"}, "repeats": [{"of": "a slab", "report": ["VASP repeated this slab, with its atoms where our DFT code left them. Its figures, with our DFT code's in brackets, are: surface energy 0.79 J/m² (0.78 J/m²); surface stress 0.7 N/m (0.7 N/m); ionisation energy 6.69 and 5.54 eV (6.69 and 5.54 eV); electron affinity 4.49 and 3.33 eV (4.49 and 3.34 eV); ionisation energy in HSE06 7.06 and 5.83 eV (7.07 and 5.83 eV); electron affinity in HSE06 4.39 and 3.15 eV (4.40 and 3.17 eV)."]}], "run_times": {"this_property": ["The learned potential PET-OMat, first guess at the structure, which DFT may not use (11 atoms): 11 s on 4 vCPUs (Intel Xeon).", "The learned potential PET-OMat, screening and relaxations of candidate slabs, 5 runs (at most 128 atoms): from 35 s (1 face) to 6.0 min (13 faces) on 16 vCPUs, summing to 11 min.", "Our DFT code, r²SCAN single point, 9 runs: from 6 s (11 atoms, 12 k-points, cell with vacuum) to 20 s (22 atoms, 24 k-points, cell with vacuum) on 4 vCPUs (AMD EPYC), summing to 1.8 min.", "Our DFT code, r²SCAN single point, 19 runs: from 17 s (66 atoms, 6 k-points, cell with vacuum) to 5.6 min (99 atoms, 30 k-points, cell with vacuum) on 16 vCPUs, summing to 30 min.", "Our DFT code, r²SCAN relaxation in a fixed cell (11 atoms, 15 k-points, cell with vacuum, 5 steps): 10 s on 4 vCPUs (AMD EPYC).", "Our DFT code, r²SCAN relaxation in a fixed cell (22 atoms, 15 k-points, cell with vacuum, 5 steps): 12 s on 16 vCPUs (Intel Xeon).", "Our DFT code, r²SCAN single point with band energies (22 atoms, 24 k-points, bands at 33 k-points, cell with vacuum): 15 s on 16 vCPUs (AMD EPYC).", "Our DFT code, r²SCAN single point with band energies, 2 runs (11 atoms, bands at 1 k-point): 7 s (36 k-points) and 7 s (32 k-points) on 4 vCPUs (AMD EPYC).", "Our DFT code, HSE06 single point with band energies (11 atoms, 36 k-points, bands at 4 k-points): 9 s on 16 vCPUs (AMD EPYC).", "Our DFT code, HSE06 single point (11 atoms, 12 k-points, cell with vacuum): 12 s on 16 vCPUs (AMD EPYC).", "Together these used 11 vCPU-hours.", "These runs were for 9 cuts of its faces together."]}}